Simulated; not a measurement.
{"formula": "Ca2Pd6BiSb", "space_group": "C2/m", "property": "optical response and colour of a metal", "method": {"name": "r²SCAN", "program": "dft", "known_error": "In our tests on 21 metals, its reflectance near 633 nm missed the measured one by 4 percentage points in the median, but by 19 to 28 in copper, TiN and AuAl₂, and in an earlier test by 38 in VN."}, "notes": ["The spectrum is that of independent particles, without local fields or spin–orbit coupling. The free electrons' damping isn't calculated, but taken as 0.1 eV. The transitions between bands are smeared by 0.1 eV, and their lifetimes, which would smooth peaks and dips, are left out.", "A reflectance is a flat surface's at normal incidence, and the colour is that of its mirror reflection in daylight. They and ε are means over polarisations. The film is free-standing and has that mean ε, and the sunlight is AM1.5G. The sphere is far smaller than the wavelength, and a value for a range is a mean over photon energy.", "The lowest plasmon is taken as the first energy at which ε₁ rises through zero with an ε₂ under 2, or under 5 if that zero is sharp. The strongest peak of energy loss can lie far higher. Over 8 eV ε₁ often grazes zero, so the plasmon can be many eV wide, and another zero could have counted. Its energy hasn't been tested against measurement."], "values": {"unscreened_plasma_energy_of_free_electrons_eV": 3.74, "least_unscreened_plasma_energy_over_polarisations_eV": 2.86, "polarisation_of_plasmon_and_onset": "in the direction in which the crystal conducts best", "lowest_plasmon_eV": 10.39, "interband_onset_eV": null, "reflectance_percent": {"450 nm": 52, "550 nm": 56, "633 nm": 60, "650 nm": 61}, "permittivity_at_633_nm": {"ε1": -7.1, "ε2": 17}, "interband_ε2": {"0.5 eV": 39, "0.75 eV": 30, "1 eV": 32, "1.25 eV": 31, "1.5 eV": 29, "2 eV": 17, "3 eV": 10, "5 eV": 4.9}, "plasmonic_quality_−ε1/ε2_at_633_nm": 0.41, "colour_CIELAB": {"L*": 80, "a*": 1, "b*": 4, "C*": 4}, "sunlight_absorbed_by_an_opaque_piece_percent": 41, "daylight_through_a_10_nm_film_percent": 28, "width_of_hyperbolic_range_eV": 0.0, "absorption_of_a_small_sphere_in_water_um2_per_um3": {"400 to 700 nm": 21, "700 to 1350 nm": 5.2}, "mean_interband_ε2_from_800_to_2500_nm": 31}, "structure": {"cell": {"a": 12.007, "b": 5.533, "c": 7.934, "beta": 130.17}, "sites": [["Ca", "4i", 0.4954, 0, 0.2464], ["Pd", "4i", 0.1919, 0, 0.4442], ["Pd", "8j", 0.2439, 0.2487, 0.8051], ["Bi", "2a", 0, 0, 0], ["Sb", "2c", 0, 0, 0.5]], "relaxed_in": "r²SCAN", "starting_structure": "a calculated one from the Alexandria database"}, "ground_state": {"method": "r²SCAN", "program": "dft", "energy_above_hull_meV_per_atom": 88, "magnetic_order": "none"}, "notes_on_the_results": {"notes": ["The free electrons' plasma energy is 3.74 eV (4.2 perpendicular to the bc plane, 4.0 along b and 2.9 along c). The plasmon is given for light polarised in the direction in which the crystal conducts best. That polarisation's ε₁ first rises through zero at 0.66 eV, but with an ε₂ of 29 that is too damped to count as a plasmon. The lowest zero that is sharp, or has little loss, is the plasmon at 10.39 eV.", "For light polarised in the direction in which the crystal conducts best, the ε₂ of the transitions between bands is already over 1 at 0.3 eV, the lowest energy that is looked at, so no onset is given. A clear window, in which it stays under 1 just above the plasmon, is looked for only where the plasmon lies under 5 eV.", "At 633 nm, by axis, ε is −13 + 21i nearly perpendicular to the bc plane, −5.3 + 15i at 3° from c and −3.0 + 15i along b. Depending on the polarisation, the reflectance runs from 54 to 68%, a contrast of 15 points by the unrounded values.", "The absorption of a small sphere of it in water has no strong, clear peak between 0.5 and 5 eV, but rises to 79 μm² per μm³ by 5 eV. The sphere's plasmon needs ε₁ near −3.5 and a small ε₂.", "From 4.74 eV to 8 eV, the highest that is looked at, ε₁ is negative for one polarisation and positive for another, and that is the widest of several such stretches. But to count as hyperbolic it has to be larger in size than ε₂ in both, and no such range is 0.05 eV wide. Within that stretch it comes nearest at 7.68 eV, where ε is −1.1 + 2.6i perpendicular to the bc plane and 0.61 + 2.8i along c."]}, "run_times": {"this_property": ["r²SCAN single point with independent-particle optics (10 atoms, 320 k-points, 160-point k-mesh for the optics, 179 bands, k·p interpolation between the k-points): 1.9 min on 16 vCPUs (Intel Xeon)."]}}